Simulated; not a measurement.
{"formula": "Ag2GeS3", "space_group": "Cmc2_1", "property": "point defect", "of": {"defect": "V on Ge's site"}, "method": {"name": "HSE06 supercell at one k-point, with the atoms held where r²SCAN left them after a search in PBEsol, and corrected for its size", "program": "VASP 6.6.1, with our DFT code for the band gap and the permittivities, and pydefect 0.10.1 for the correction", "known_error": "Twelve levels of V to Ni in five semiconductors, none an oxide or halide, lay 0.2 eV too near the valence band on average and up to 0.75."}, "notes": ["Charges from +1 to −1 were calculated, in a supercell of 48 atoms whose images lie 9.5 Å apart. There, at one mean-value k-point, away from Γ, VASP relaxed 13 defect structures with PBEsol, and then, with r²SCAN, the best at each charge that the defect held. A relaxation stops, often at its first step in the second functional, once it is predicted to gain under 4 meV more in the first or 8 meV in the second, and that gain is counted. One that runs out of steps may have up to 50 meV left. The size correction (after Kumagai and Oba) uses a static permittivity of 9.7 to 11.6 by axis.", "Where V has a partly filled d or f shell, its levels are less sure, since its structures and spins are r²SCAN's, and a hybrid too can misplace such a shell.", "Only the nearest neighbours are listed, so longer bonds may be left out.", "The remaining notes are on the crystal's structure and ground state.", "r²SCAN puts Cu's and Ag's filled d levels too high, so such a compound's gap is typically 0.6 to 1.1 eV too narrow, and can close."], "caution": "The crystal's structure or ground state is in some doubt; see the notes after the results.", "values": {"host_band_gap_eV": 1.64, "stable_charges": [0, -1], "transition_levels": [{"charges": "0/-1", "above_valence_band_eV": 0.98, "below_conduction_band_eV": 0.66}]}, "structure": {"cell": {"a": 11.814, "b": 7.04, "c": 6.451}, "sites": [["Ag", "8b", 0.1549, 0.1475, 0], ["Ge", "4a", 0, 0.3407, 0.4713], ["S", "4a", 0, 0.3592, 0.8348], ["S", "8b", 0.1565, 0.1956, 0.3889]], "relaxed_in": "r²SCAN", "starting_structure": "a calculated one from the Materials Project"}, "ground_state": {"method": "r²SCAN", "program": "our DFT code", "energy_above_hull_meV_per_atom": 5, "magnetic_order": "none"}, "notes_on_the_results": {"notes": ["VASP then ran HSE06 on three of the defect's structures and on the perfect cell, with the atoms held. Those are the states that were stable in r²SCAN or might become so, and the hybrid hasn't tested any other charge. The valence-band top is the perfect cell's highest level, moved by r²SCAN's step from its k-point to the true top, and the gap of 1.6 eV is HSE06's by our DFT code.", "As the Fermi level rises through the gap, the defect's charge goes from 0 to −1. (0/−1) lies 0.98 eV above the valence-band top and 0.66 eV below the conduction-band bottom. No positive state was found to be stable in the gap (though the crossing (+1/0) lies only 0.02 eV inside the valence band).", "Counting from the valence-band top, the study from r²SCAN's energies, in the same gap, has (+1/0) at 0.50 eV; (0/−1) at 1.37 eV.", "At a charge of 0, with one unpaired electron and 80% of the atoms' spin on one V, it has 4 S at 2.17 to 2.33 Å, where Ge had 4 S at 2.18 to 2.35 Å. At a charge of −1, with two unpaired electrons and 91% of the atoms' spin on one V, it has 4 S at 2.25 to 2.37 Å, where Ge had 4 S at 2.18 to 2.35 Å.", "The remaining notes are on the crystal's structure and ground state.", "The crystal lies 5 meV per atom above another structure of this formula, one from our own calculations in space group Cc."]}, "run_times": {"this_property": ["Our DFT code, r²SCAN single point (12 atoms, 36 k-points): 9 s on 4 vCPUs (AMD EPYC).", "Our DFT code, HSE06 single point with band energies (12 atoms, 64 k-points, bands at 1 k-point): 72 s on 16 vCPUs (AMD EPYC).", "Our DFT code, r²SCAN single point with band energies (12 atoms, 105 k-points, bands at 4 k-points): 18 s on 4 vCPUs (AMD EPYC).", "Our DFT code, r²SCAN DFPT Γ-point phonons, permittivity and Born charges with their ground state (12 atoms, 96 k-points, further k-points of its own for the field's response): 1.7 min on 16 vCPUs (AMD EPYC).", "pydefect, finite-size charge corrections, 14 runs: 2 to 3 s each on 4 vCPUs, summing to 30 s.", "Its runs, timed or not, include those on the perfect crystal, and the semilocal search for the defect's structures."]}}